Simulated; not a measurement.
{"series": "Guests making the same hops into vacancies of amorphous W₂C, in which only the guest changes", "guest": "Mo", "host": "amorphous W₂C", "what": "One Mo atom on a site of W, hopping into a vacancy of that site's element beside it. A real glass needn't diffuse by vacancies, which can close up, above all when it's warm.", "method": "Plane-wave PAW DFT in our DFT code, in neutral cells at the host's own lattice, with a Gaussian smearing of 0.1 eV and no vibrational terms. r²SCAN relaxed the atoms to about 0.025 eV/Å, and ran climbing-image elastic bands to 0.06, at the one k-point (¼, ¼, ¼) and without the program's default test that a top has only one unstable direction. Its energies are single points with a search for lower electronic states, on a shifted 2×2×2 mesh, with a smooth cutoff centred on 510 eV, and are extrapolated to no smearing. PBEsol and RPBE have the same structures, scaled to the host's volume in that functional, with no relaxation or search of their own, so a very low barrier can come out negative. They start from r²SCAN's state, or for a foreign guest from V to Ni afresh, with a moment on it.", "search": "The learned potential PET-MAD-S 1.6 tried 24 random vacancies, each with up to three of its nearest like atoms. 24 stayed open at both ends of a hop with a barrier, and each took its easiest such hop. r²SCAN ran 12 of them for the host's own atom, and these are among those that it confirmed. So they aren't a fair sample of all its sites, and probably favour that atom over a guest. A guest starts from that atom's band. The potential also relaxed three bowed paths for it, and r²SCAN ran the lowest that went another way, if that was about as low. Other neighbours' hops, and the vacancy's way back round the guest, weren't tried.", "definitions": "The substitution energy is that of exchanging a host atom for the guest, with both elements as reservoirs. It and the binding count from any lower state to which the host relaxed once its atom was put back (host_settled_by_eV). A vacancy's formation energy is against its own element too. The binding is positive where the guest makes the vacancy cheaper to form. The barrier is the path's top over its start. The activation over the host's own atom is the guest's barrier, less that atom's on the same hop and less the binding. An element's reference is its crystal, relaxed in each functional: body-centred cubic Mo; body-centred cubic W. A rate is (kT/h) exp(−barrier/kT), with that prefactor assumed, for a guest that is already at the start. It ignores the hop back, and so is no rate of diffusion. Neighbours lie within 0.45 Å of the sum of the two covalent radii. Charges and volumes are Bader's, and are null where the program warned of unstable basins at or beside the guest, and for Be, whose charges proved erratic. Moments are Hirshfeld's, and in a host that is otherwise no magnet a small one on the cell alone may be an artefact. atoms_near lists those within 3.6 Å of the guest, by their x, y and z from it in Å. band is at the one k-point, and gives each image's distance of the guest from its start in Å, and its energy in eV. Of the other bands, an unfinished one was usually stopped as too high, so its top is no saddle, and one to no well ends under 0.05 eV below its top. band's_warnings are the program's own codes. estimated_change_at_a_relaxed_volume_eV comes from the pressures and the bulk modulus, and isn't included in any value.", "lab_check": "This sort of host hasn't been checked. In metallic glasses, changes between guests in the main method's mean activation over the host's own atom missed those in measured activation energies of diffusion by 105% of their size.", "known_errors": "Sites differ, and one guest's barriers in one host scatter by a median 60% of their mean. A missed path leaves a barrier too high. Twice as many bowed paths from another seed moved 48 barriers by a mean of 0.000 eV (0.0% of their mean size). Going from the one k-point to the mesh moved 1309 barriers of voids and vacancies by a mean of 0.05 eV (5% of their mean size), and a 3×3×3 mesh then moved 16 voids' barriers by a mean of 0.02 eV (1% of their mean size). VASP's r²SCAN, on the same structures, differed from 23 barriers by a mean of 0.005 eV (0.5% of their mean size). The test of a top's order left 13 voids' barriers unchanged, 12 of them in metallic glasses. Three more, in trial cells of nitrides, gave no comparison, as the repeat found a lower start. No larger cell was tried.", "the_host": {"cells": "3 periodic cells with no surface, chosen from four or five for a low energy and no strong Bragg peak, though so small a cell can be partly ordered or demixed. Learned potentials quenched them from the melt (NEP89, under 1 GPa, at about 200 and 800 K/ps). The learned PET-MAD-S 1.6 annealed each briefly and kept whichever of 510 or more local disturbances, swaps of unlike atoms among them, lowered it, and r²SCAN relaxed it to about zero stress. Such a glass can still settle further, and a deposited film can be more porous, less pure or crystalline.", "atoms_in_a_cell": {"C": 36, "W": 72}, "in_r²SCAN_without_spin": {"density_g_cm3": 16.52, "one_cell's_rough_bulk_modulus_GPa": 310, "states_at_the_Fermi_level_per_eV_and_atom": 0.44, "mean_Bader_charges_e": {"C": -1.6, "W": 0.8}}}, "over_the_hops": {"on_W_sites": {"substitution_energy_eV": {"count": 4, "mean": {"r²SCAN": -0.31, "PBEsol": -0.27, "RPBE": -0.29}, "r²SCAN's_range": [-0.36, -0.23], "r²SCAN's_standard_error": 0.03, "methods'_agreement_beyond_0.05_eV": {"on_each_member's_sign": {"agree": 4, "disagree": 0}, "on_each_pair's_order": {"agree": 3, "disagree": 0, "too_close_to_tell": 3}}}, "binding_to_the_vacancy_eV": {"count": 4, "mean": {"r²SCAN": 0.02, "PBEsol": 0.0, "RPBE": 0.01}, "r²SCAN's_range": [-0.04, 0.12], "r²SCAN's_standard_error": 0.04, "methods'_agreement_beyond_0.05_eV": {"on_each_member's_sign": {"agree": 1, "disagree": 0, "too_close_to_tell": 3}, "on_each_pair's_order": {"agree": 5, "disagree": 0, "too_close_to_tell": 1}}}, "barrier_eV": {"count": 4, "mean": {"r²SCAN": 0.75, "PBEsol": 0.72, "RPBE": 0.73}, "r²SCAN's_range": [0.29, 1.12], "r²SCAN's_standard_error": 0.2, "methods'_agreement_beyond_0.05_eV": {"on_each_member's_sign": {"agree": 4, "disagree": 0}, "on_each_pair's_order": {"agree": 6, "disagree": 0}}}, "activation_over_the_host's_own_atom_eV": {"count": 4, "mean": {"r²SCAN": -0.11, "PBEsol": -0.06, "RPBE": -0.09}, "r²SCAN's_range": [-0.18, 0.07], "r²SCAN's_standard_error": 0.06, "methods'_agreement_beyond_0.05_eV": {"on_each_member's_sign": {"agree": 4, "disagree": 0}, "on_each_pair's_order": {"agree": 3, "disagree": 0, "too_close_to_tell": 3}}}}}, "hops": [{"hop": 1, "cell": 2, "between_sites_of": "W", "barrier_eV": {"r²SCAN": 1.12, "PBEsol": 1.07, "RPBE": 1.07}, "end_over_start_eV": {"r²SCAN": -0.45, "PBEsol": -0.45, "RPBE": -0.42}, "substitution_energy_eV": {"r²SCAN": -0.36, "PBEsol": -0.31, "RPBE": -0.33}, "binding_to_the_vacancy_eV": {"r²SCAN": -0.03, "PBEsol": -0.06, "RPBE": -0.04}, "activation_over_the_host's_own_atom_eV": {"r²SCAN": -0.16, "PBEsol": -0.11, "RPBE": -0.15}, "barrier_of_the_host's_own_atom_eV": {"r²SCAN": 1.32, "PBEsol": 1.24, "RPBE": 1.26}, "vacancy's_formation_energy_with_no_guest_eV": {"r²SCAN": 1.78, "PBEsol": 2.27, "RPBE": 1.76}, "log10_of_the_hop's_rate_per_s": {"100 °C": {"r²SCAN": -2.2, "PBEsol": -1.6, "RPBE": -1.6, "spread": 0.6}, "400 °C": {"r²SCAN": 4.8, "PBEsol": 5.1, "RPBE": 5.1, "spread": 0.3}}, "in_r²SCAN": {"with_no_vacancy": {"distance_from_the_site_Å": 0.0, "neighbours": {"C": {"count": 4, "shortest_Å": 2.1, "mean_Å": 2.19}, "W": {"count": 12, "shortest_Å": 2.82, "mean_Å": 3.09}}, "charge_e": 1.03, "volume_Å³": 13.4, "moment_μB": 0.0}, "at_the_start": {"neighbours": {"C": {"count": 4, "shortest_Å": 2.09, "mean_Å": 2.19}, "W": {"count": 10, "shortest_Å": 2.78, "mean_Å": 3.04}}, "charge_e": 1.09, "volume_Å³": 14.1, "moment_μB": 0.0, "atoms_near": "C -0.87 -1.56 1.08; C -0.85 2.00 0.13; C 0.14 -0.14 -2.20; C 2.04 -1.01 -0.19; W -0.53 1.84 -2.02; W 2.07 0.87 -1.65; W 1.00 -2.48 1.17; W 1.10 2.72 0.36; W 1.26 -2.00 -1.82; W -2.15 -0.74 -2.02; W -2.77 1.29 -0.40; W -2.83 -1.00 0.89; W -1.18 -3.09 -0.40; W 3.23 0.51 0.81; C -0.78 -2.58 -2.32"}, "at_the_top": {"neighbours": {"C": {"count": 3, "shortest_Å": 2.1, "mean_Å": 2.3}, "W": {"count": 10, "shortest_Å": 2.75, "mean_Å": 3.12}}, "charge_e": 1.0, "volume_Å³": 15.2, "moment_μB": 0.0, "atoms_near": "C -0.91 -1.87 -0.26; C -0.93 1.68 -0.93; C 1.91 -1.37 -1.28; W 1.09 2.39 -0.82; C -0.17 1.26 2.57; W 0.73 -0.83 2.70; W 1.84 1.51 1.70; W 0.91 -2.84 0.01; W -1.25 -2.20 1.80; C 2.66 -0.37 1.69; W 3.18 0.13 -0.34; W -2.93 -1.45 -0.36; W 1.84 0.37 -2.71; W -2.82 0.88 -1.57; W -0.58 1.36 -3.04; C 0.01 -0.58 -3.51"}, "moving_most_across_the_top": "the guest", "at_the_end": {"neighbours": {"C": {"count": 3, "shortest_Å": 2.12, "mean_Å": 2.15}, "W": {"count": 12, "shortest_Å": 2.94, "mean_Å": 3.12}}, "charge_e": 0.96, "volume_Å³": 14.9, "moment_μB": 0.0}, "jump_Å": 2.78, "neighbours_left_behind": 10, "other_atoms_that_moved_over_1_Å": [], "band": [[0.0, 0.0], [0.4, 0.39], [1.3, 1.14], [1.7, 0.66], [1.9, 0.5], [2.4, 0.17], [2.5, -0.02], [2.0, 0.49], [2.1, 0.46], [2.5, -0.16], [2.8, -0.52]], "moved_with_spin": false, "rise_in_the_cell's_pressure_from_start_to_top_GPa": -0.75, "estimated_change_at_a_relaxed_volume_eV": {"barrier": -0.02}}}, {"hop": 2, "cell": 2, "between_sites_of": "W", "barrier_eV": {"r²SCAN": 1.04, "PBEsol": 0.98, "RPBE": 1.0}, "end_over_start_eV": {"r²SCAN": 0.5, "PBEsol": 0.47, "RPBE": 0.45}, "substitution_energy_eV": {"r²SCAN": -0.31, "PBEsol": -0.27, "RPBE": -0.29}, "binding_to_the_vacancy_eV": {"r²SCAN": -0.04, "PBEsol": -0.06, "RPBE": -0.05}, "activation_over_the_host's_own_atom_eV": {"r²SCAN": 0.07, "PBEsol": 0.09, "RPBE": 0.08}, "barrier_of_the_host's_own_atom_eV": {"r²SCAN": 1.02, "PBEsol": 0.95, "RPBE": 0.97}, "vacancy's_formation_energy_with_no_guest_eV": {"r²SCAN": -0.14, "PBEsol": 0.26, "RPBE": -0.09}, "log10_of_the_hop's_rate_per_s": {"100 °C": {"r²SCAN": -1.2, "PBEsol": -0.4, "RPBE": -0.6, "spread": 0.8}, "400 °C": {"r²SCAN": 5.3, "PBEsol": 5.8, "RPBE": 5.7, "spread": 0.5}}, "in_r²SCAN": {"with_no_vacancy": {"distance_from_the_site_Å": 0.0, "neighbours": {"C": {"count": 4, "shortest_Å": 2.26, "mean_Å": 2.38}, "W": {"count": 10, "shortest_Å": 2.55, "mean_Å": 2.82}}, "charge_e": 0.53, "volume_Å³": 13.2, "moment_μB": 0.0}, "at_the_start": {"neighbours": {"C": {"count": 4, "shortest_Å": 2.24, "mean_Å": 2.33}, "W": {"count": 9, "shortest_Å": 2.58, "mean_Å": 2.88}}, "charge_e": 0.7, "volume_Å³": 13.8, "moment_μB": 0.0, "atoms_near": "C 2.17 0.50 0.30; C -2.08 -0.84 -0.57; C -0.27 -1.75 1.55; C 0.78 -0.99 -2.04; W 1.17 -0.23 2.29; W 1.74 0.91 -1.81; W -1.12 -0.06 -2.50; W -2.62 1.15 -0.35; W -1.01 -2.71 -0.20; W -2.26 -0.87 1.61; W -0.45 2.77 -0.98; W -1.03 1.99 1.96; W 1.79 2.61 0.70"}, "at_the_top": {"neighbours": {"C": {"count": 4, "shortest_Å": 2.05, "mean_Å": 2.27}, "W": {"count": 11, "shortest_Å": 2.62, "mean_Å": 3.08}}, "charge_e": 0.99, "volume_Å³": 13.7, "moment_μB": 0.0, "atoms_near": "C -0.09 0.39 -2.01; C 1.15 1.82 0.57; C -2.28 0.54 -0.08; C -0.92 -0.54 2.23; W -1.86 -1.83 0.24; W 0.09 1.30 2.51; W 0.79 2.28 -1.54; W 0.46 -2.15 1.90; W 1.78 -0.60 -2.30; W -2.03 1.21 -2.05; W 0.92 -2.82 -1.03; W -1.03 -1.51 -2.64; W -2.72 0.53 1.88; W 3.13 1.21 -0.51; W 3.10 -1.46 0.29"}, "moving_most_across_the_top": "the guest", "at_the_end": {"neighbours": {"C": {"count": 3, "shortest_Å": 2.12, "mean_Å": 2.19}, "W": {"count": 10, "shortest_Å": 2.7, "mean_Å": 3.0}}, "charge_e": 0.73, "volume_Å³": 14.5, "moment_μB": 0.0}, "jump_Å": 1.93, "neighbours_left_behind": 6, "other_atoms_that_moved_over_1_Å": [], "band": [[0.0, 0.0], [0.2, 0.23], [0.6, 0.78], [0.9, 0.96], [1.1, 1.01], [1.4, 1.04], [1.6, 1.13], [1.9, 0.76], [1.9, 0.45]], "moved_with_spin": false, "rise_in_the_cell's_pressure_from_start_to_top_GPa": -0.35, "estimated_change_at_a_relaxed_volume_eV": {"barrier": -0.02}}}, {"hop": 3, "cell": 3, "between_sites_of": "W", "barrier_eV": {"r²SCAN": 0.29, "PBEsol": 0.28, "RPBE": 0.3}, "end_over_start_eV": {"r²SCAN": -0.83, "PBEsol": -0.74, "RPBE": -0.85}, "substitution_energy_eV": {"r²SCAN": -0.33, "PBEsol": -0.29, "RPBE": -0.31}, "binding_to_the_vacancy_eV": {"r²SCAN": 0.12, "PBEsol": 0.08, "RPBE": 0.09}, "activation_over_the_host's_own_atom_eV": {"r²SCAN": -0.18, "PBEsol": -0.13, "RPBE": -0.16}, "barrier_of_the_host's_own_atom_eV": {"r²SCAN": 0.36, "PBEsol": 0.34, "RPBE": 0.36}, "vacancy's_formation_energy_with_no_guest_eV": {"r²SCAN": 1.84, "PBEsol": 2.07, "RPBE": 1.82}, "log10_of_the_hop's_rate_per_s": {"100 °C": {"r²SCAN": 9.0, "PBEsol": 9.1, "RPBE": 8.9, "spread": 0.2}, "400 °C": {"r²SCAN": 11.0, "PBEsol": 11.0, "RPBE": 10.9, "spread": 0.1}}, "in_r²SCAN": {"with_no_vacancy": {"distance_from_the_site_Å": 0.0, "neighbours": {"C": {"count": 2, "shortest_Å": 2.12, "mean_Å": 2.14}, "W": {"count": 10, "shortest_Å": 2.51, "mean_Å": 2.95}}, "charge_e": 0.61, "volume_Å³": 14.6, "moment_μB": 0.0}, "at_the_start": {"neighbours": {"C": {"count": 3, "shortest_Å": 2.1, "mean_Å": 2.29}, "W": {"count": 10, "shortest_Å": 2.82, "mean_Å": 3.17}}, "charge_e": 0.89, "volume_Å³": 16.1, "moment_μB": 0.0, "atoms_near": "C 1.07 -1.78 0.32; C -0.20 -0.40 -2.11; C 1.59 1.39 1.54; W 1.83 -0.60 2.05; W 2.45 1.42 -0.34; W -1.60 -1.88 -1.53; W 2.44 -1.28 -1.21; W -2.57 -1.35 1.31; W -0.53 -3.04 0.93; W -1.60 1.25 -2.57; C -2.13 2.38 0.85; W -0.69 -0.61 3.35; W 0.77 3.13 -1.29; W 1.11 1.05 -3.17; C -3.31 -1.04 -0.61"}, "at_the_top": {"neighbours": {"C": {"count": 4, "shortest_Å": 2.11, "mean_Å": 2.58}, "W": {"count": 11, "shortest_Å": 2.91, "mean_Å": 3.2}}, "charge_e": 0.81, "volume_Å³": 16.6, "moment_μB": 0.0, "atoms_near": "C 0.08 -0.78 -1.96; C 1.36 -2.33 0.36; C 1.88 1.00 1.72; C -1.75 1.88 0.97; W 2.73 0.99 -0.19; W -1.31 0.83 -2.46; W -1.28 -2.31 -1.36; W 2.08 -1.04 1.96; W 1.08 2.72 -1.15; W -2.30 -1.81 1.45; W -3.24 0.56 0.10; C -3.00 -1.46 -0.47; W 2.75 -1.69 -1.00; W 1.39 0.64 -3.01; W -1.65 2.84 -0.85; W -2.10 0.90 2.74"}, "moving_most_across_the_top": "the guest", "at_the_end": {"neighbours": {"C": {"count": 2, "shortest_Å": 2.11, "mean_Å": 2.14}, "W": {"count": 11, "shortest_Å": 2.85, "mean_Å": 3.11}}, "charge_e": 0.69, "volume_Å³": 17.6, "moment_μB": 0.0}, "jump_Å": 1.62, "neighbours_left_behind": 7, "other_atoms_that_moved_over_1_Å": [], "band": [[0.0, 0.0], [0.1, 0.05], [0.5, 0.22], [1.0, -0.15], [1.3, -0.47], [1.5, -0.8], [1.6, -0.93]], "moved_with_spin": false, "rise_in_the_cell's_pressure_from_start_to_top_GPa": -0.35, "estimated_change_at_a_relaxed_volume_eV": {"barrier": -0.02}}}, {"hop": 4, "cell": 3, "between_sites_of": "W", "barrier_eV": {"r²SCAN": 0.55, "PBEsol": 0.54, "RPBE": 0.57}, "end_over_start_eV": {"r²SCAN": -0.07, "PBEsol": 0.1, "RPBE": 0.02}, "substitution_energy_eV": {"r²SCAN": -0.23, "PBEsol": -0.19, "RPBE": -0.21}, "binding_to_the_vacancy_eV": {"r²SCAN": 0.03, "PBEsol": 0.03, "RPBE": 0.03}, "activation_over_the_host's_own_atom_eV": {"r²SCAN": -0.14, "PBEsol": -0.1, "RPBE": -0.12}, "barrier_of_the_host's_own_atom_eV": {"r²SCAN": 0.66, "PBEsol": 0.6, "RPBE": 0.65}, "vacancy's_formation_energy_with_no_guest_eV": {"r²SCAN": 0.94, "PBEsol": 1.28, "RPBE": 0.91}, "log10_of_the_hop's_rate_per_s": {"100 °C": {"r²SCAN": 5.4, "PBEsol": 5.6, "RPBE": 5.2, "spread": 0.4}, "400 °C": {"r²SCAN": 9.0, "PBEsol": 9.1, "RPBE": 8.9, "spread": 0.2}}, "in_r²SCAN": {"with_no_vacancy": {"distance_from_the_site_Å": 0.0, "neighbours": {"C": {"count": 3, "shortest_Å": 2.13, "mean_Å": 2.18}, "W": {"count": 12, "shortest_Å": 2.71, "mean_Å": 3.01}}, "charge_e": 0.8, "volume_Å³": 13.3, "moment_μB": 0.0}, "at_the_start": {"neighbours": {"C": {"count": 3, "shortest_Å": 2.07, "mean_Å": 2.12}, "W": {"count": 11, "shortest_Å": 2.66, "mean_Å": 3.03}}, "charge_e": 0.94, "volume_Å³": 13.8, "moment_μB": 0.0, "atoms_near": "C 2.01 -0.43 0.24; C -1.33 -0.82 1.39; C 0.34 1.94 -1.02; W -1.08 -2.43 -0.16; W -0.16 2.74 0.85; W 2.33 1.70 -0.15; W 1.84 0.18 2.26; W 1.52 -2.42 0.65; W 0.66 0.82 -2.75; W -1.99 -0.61 -2.15; W -0.83 0.59 2.89; W 2.63 -1.17 -1.63; W -0.09 -2.04 2.65; C -3.02 0.95 -1.31; W -1.57 2.29 -2.04"}, "at_the_top": {"neighbours": {"C": {"count": 4, "shortest_Å": 2.09, "mean_Å": 2.35}, "W": {"count": 9, "shortest_Å": 2.67, "mean_Å": 3.0}}, "charge_e": 0.9, "volume_Å³": 14.4, "moment_μB": 0.0, "atoms_near": "C -0.85 -1.15 1.53; C 0.90 1.75 -1.04; C 2.35 -0.71 0.30; C -2.30 0.64 -1.02; W 0.32 2.48 0.93; W -0.66 -2.63 -0.11; W -1.00 2.02 -1.91; W -1.68 -0.93 -2.29; W 1.15 0.48 -2.72; W -0.36 0.26 3.02; W 2.74 1.33 -0.12; W 2.26 -0.14 2.29; W 1.91 -2.67 0.68"}, "moving_most_across_the_top": "the guest", "at_the_end": {"neighbours": {"C": {"count": 3, "shortest_Å": 2.05, "mean_Å": 2.29}, "W": {"count": 9, "shortest_Å": 2.66, "mean_Å": 2.99}}, "charge_e": 0.76, "volume_Å³": 15.1, "moment_μB": 0.0}, "jump_Å": 2.12, "neighbours_left_behind": 7, "other_atoms_that_moved_over_1_Å": [], "band": [[0.0, 0.0], [0.2, 0.2], [0.6, 0.56], [1.1, 0.28], [1.4, 0.12], [1.7, 0.04], [2.1, -0.12]], "moved_with_spin": false, "rise_in_the_cell's_pressure_from_start_to_top_GPa": -0.5, "estimated_change_at_a_relaxed_volume_eV": {"barrier": -0.02}}}], "run_times": ["r²SCAN relaxations and elastic bands in our DFT code, for a hop into a vacancy, 8 runs (107 atoms): 27 to 54 s each on one H200.", "searches for lower electronic states, and single points in r²SCAN, PBEsol and RPBE, in our DFT code, 15 runs (107 to 108 atoms): 27 to 102 s each on one H200.", "a search for paths on the learned potential PET-MAD-S 1.6, 4 runs (107 atoms): 531 to 737 s each on 4 vCPUs (AMD EPYC, Intel Xeon).", "r²SCAN relaxations in our DFT code, of a guest on the host's site, 4 runs (108 atoms): 74 to 137 s each on 8 vCPUs (AMD EPYC).", "r²SCAN relaxation of an element's crystal in our DFT code, 2 runs (1 atoms): 9 s each on 8 vCPUs (AMD EPYC).", "PBEsol relaxation of an element's crystal in our DFT code, 2 runs (1 atoms): 7 s each on 8 vCPUs (AMD EPYC).", "RPBE relaxation of an element's crystal in our DFT code, 2 runs (1 atoms): 6 to 8 s each on 8 vCPUs (AMD EPYC)."]}